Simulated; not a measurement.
{"series": "Guests put into the same voids of amorphous Ni₆₀Nb₄₀, in which only the guest changes", "guest": "Hf", "host": "amorphous Ni₆₀Nb₄₀", "what": "One extra Hf atom, put in turn into each cell's roomiest void and the roomiest that lies 4.5 Å or more from that, and the lowest way that was found out of the place in which it comes to rest. That can be the site of a host atom, which it has pushed away. These are single hops, often uphill or with neighbours moving too, and not a path across the film.", "method": "Plane-wave PAW DFT in our DFT code, in neutral cells at the host's own lattice, with a Gaussian smearing of 0.1 eV and no vibrational terms. r²SCAN relaxed the atoms to about 0.025 eV/Å, and ran climbing-image elastic bands to 0.06, at the one k-point (¼, ¼, ¼) and without the program's default test that a top has only one unstable direction. Its energies are single points with a search for lower electronic states, on a shifted 2×2×2 mesh, with a smooth cutoff centred on 510 eV, and are extrapolated to no smearing. PBEsol and RPBE have the same structures, scaled to the host's volume in that functional, with no relaxation or search of their own, so a very low barrier can come out negative. They start from r²SCAN's state, or for a foreign guest from V to Ni afresh, with a moment on it.", "search": "The learned potential PET-MAD-S 1.6 let the guest fall, up to six times, to any lower state that it found within 2 Å or behind a barrier under 0.3 eV. It then pulled it in up to 16 directions until it rested in a well 2 Å or more away, and relaxed up to six of those paths. r²SCAN ran up to four of the lowest. From r²SCAN's start, another learned potential then made bands to up to 32 points around the guest, and r²SCAN ran up to three of the lowest. Where r²SCAN met a lower start, both searches proposed again from there, for up to six rounds in all. r²SCAN's lowest band from the last start that moves the guest 1.8 Å or more is given, with any that ends in a well preferred. In 1 of the voids a like guest's result pointed to a much lower path or site, so its path, or its whole structure with this guest in its place, was tried too, with more rounds from any lower start. ", "definitions": "The solution energy is the cell's with the guest, less the host's and that of an atom of the guest's element. Where the host relaxed to a lower state once the guest was taken out, that state is the reference (host_settled_by_eV). The barrier is the path's top over its start, and the top over the element is the sum of those two. Any settling of the glass along the path counts in its top and end. An element's reference is its crystal, relaxed in each functional: hexagonal close-packed Hf. A rate is (kT/h) exp(−barrier/kT), with that prefactor assumed, for a guest that is already at the start. It ignores the hop back, and so is no rate of diffusion. Neighbours lie within 0.45 Å of the sum of the two covalent radii. Charges and volumes are Bader's, and are null where the program warned of unstable basins at or beside the guest, and for Be, whose charges proved erratic. Moments are Hirshfeld's, and in a host that is otherwise no magnet a small one on the cell alone may be an artefact. atoms_near lists those within 3.6 Å of the guest, by their x, y and z from it in Å. band is at the one k-point, and gives each image's distance of the guest from its start in Å, and its energy in eV. Of the other bands, an unfinished one was usually stopped as too high, so its top is no saddle, and one to no well ends under 0.05 eV below its top. band's_warnings are the program's own codes. estimated_change_at_a_relaxed_volume_eV comes from the pressures and the bulk modulus, and isn't included in any value.", "lab_check": "This missed its check. In 16 scored cases in glasses of metals alone, the main method's mean barrier was on average 48% from the measured activation energy of diffusion (Hahn et al., 1987; Dörner and Mehrer, 1991; Sharma et al., 1994; Faupel et al., 2003; Rigoni et al., 2024), and too low in all, where our mark was 20%. So these single hops' barriers and rates shouldn't be taken for those of long-range diffusion. Changes between guests in one glass were off by a mean of 0.18 eV, or 65% of their measured size, and 8 of the 8 over 0.3 eV had the right sign. Ag's mean barrier in CuZr was 32% over a doubtful measurement that we had set aside beforehand. No solution energy was checked.", "known_errors": "Sites differ, so in nitrides and carbides a case's mean solution energy has a standard error of about 0.24 eV (34% of its typical size), and its mean barrier one of 0.23 eV (18%). In other hosts those are 0.16 eV (26%) and 0.18 eV (16%). A missed path leaves a barrier too high, and a missed site leaves a solution energy too high and usually its barrier too low. A settling of the glass that no run exposed counts as binding, and leaves a solution energy too low. The later rounds of the search lowered the first round's top by over 0.1 eV in 161 of 791 voids. In 5% of hops the motion across the top is chiefly the host's, so the barrier of the guest's own step may differ. In 15 cases, a search twice as hard from another seed moved 90 solution energies by a mean of 0.24 eV (31% of their mean size): 22 down and 14 up by over 0.1 eV, and at worst by 2.0. It moved 88 barriers by a mean of 0.29 eV (22% of their mean size): 22 down and 24 up by over 0.1 eV, and at worst by 2.5. It moved those 15 cases' mean barriers by a mean of 0.16 eV (12% of their mean size). Going from the one k-point to the mesh moved 1309 barriers of voids and vacancies by a mean of 0.05 eV (5% of their mean size), and a 3×3×3 mesh then moved 16 voids' barriers by a mean of 0.02 eV (1% of their mean size). VASP's r²SCAN, on the same structures, differed from 23 barriers by a mean of 0.005 eV (0.5% of their mean size). The test of a top's order left 13 voids' barriers unchanged, 12 of them in metallic glasses. Three more, in trial cells of nitrides, gave no comparison, as the repeat found a lower start. No larger cell was tried.", "the_host": {"cells": "3 periodic cells with no surface, chosen from four or five for a low energy and no strong Bragg peak, though so small a cell can be partly ordered or demixed. Learned potentials quenched them from the melt (NEP89, under 1 GPa, at about 1, 2 and 6 K/ps). The learned PET-MAD-S 1.6 annealed each briefly and kept whichever of 580 or more local disturbances, swaps of unlike atoms among them, lowered it, and r²SCAN relaxed it to about zero stress. Such a glass can still settle further, and a deposited film can be more porous, less pure or crystalline.", "atoms_in_a_cell": {"Nb": 40, "Ni": 60}, "in_r²SCAN_without_spin": {"density_g_cm3": 8.9, "one_cell's_rough_bulk_modulus_GPa": 210, "states_at_the_Fermi_level_per_eV_and_atom": 0.9, "mean_Bader_charges_e": {"Nb": 0.94, "Ni": -0.62}}}, "over_the_voids": {"solution_energy_eV": {"count": 6, "mean": {"r²SCAN": 0.66, "PBEsol": 0.64, "RPBE": 0.55}, "r²SCAN's_range": [-0.99, 1.72], "r²SCAN's_standard_error": 0.41, "methods'_agreement_beyond_0.05_eV": {"on_each_member's_sign": {"agree": 6, "disagree": 0}, "on_each_pair's_order": {"agree": 14, "disagree": 0, "too_close_to_tell": 1}}}, "barrier_eV": {"count": 6, "mean": {"r²SCAN": 1.79, "PBEsol": 1.84, "RPBE": 1.69}, "r²SCAN's_range": [1.53, 2.29], "r²SCAN's_standard_error": 0.12, "methods'_agreement_beyond_0.05_eV": {"on_each_member's_sign": {"agree": 6, "disagree": 0}, "on_each_pair's_order": {"agree": 13, "disagree": 0, "too_close_to_tell": 2}}}, "top_over_the_element_eV": {"count": 6, "mean": {"r²SCAN": 2.45, "PBEsol": 2.48, "RPBE": 2.24}, "r²SCAN's_range": [1.3, 3.24], "r²SCAN's_standard_error": 0.31, "methods'_agreement_beyond_0.05_eV": {"on_each_member's_sign": {"agree": 6, "disagree": 0}, "on_each_pair's_order": {"agree": 14, "disagree": 0, "too_close_to_tell": 1}}}}, "voids": [{"cell": 1, "took_the_site_of_a_host_atom": "Nb", "solution_energy_eV": {"r²SCAN": 1.72, "PBEsol": 1.79, "RPBE": 1.6}, "barrier_eV": {"r²SCAN": 1.53, "PBEsol": 1.38, "RPBE": 1.38}, "top_over_the_element_eV": {"r²SCAN": 3.24, "PBEsol": 3.17, "RPBE": 2.99}, "end_over_start_eV": {"r²SCAN": 0.32, "PBEsol": 0.19, "RPBE": 0.27}, "log10_of_the_hop's_rate_per_s": {"100 °C": {"r²SCAN": -7.7, "PBEsol": -5.7, "RPBE": -5.8, "spread": 2.0}, "400 °C": {"r²SCAN": 1.7, "PBEsol": 2.8, "RPBE": 2.8, "spread": 1.1}}, "in_r²SCAN": {"start's_distance_from_the_void_Å": 1.8, "at_the_start": {"neighbours": {"Nb": {"count": 8, "shortest_Å": 2.74, "mean_Å": 3.1}, "Ni": {"count": 6, "shortest_Å": 2.58, "mean_Å": 2.68}}, "charge_e": 1.32, "volume_Å³": 13.7, "moment_μB": 0.0, "atoms_near": "Ni 0.14 -1.96 1.66; Ni -2.53 0.48 0.33; Ni -1.60 -0.57 -1.97; Ni 1.96 -1.81 0.04; Nb 0.47 0.72 -2.60; Ni 0.80 2.57 -0.59; Nb -0.35 0.73 2.66; Ni 1.63 1.87 1.51; Nb -0.56 -2.86 -0.91; Nb 2.88 0.81 -0.70; Nb -1.85 2.23 -1.35; Nb 2.27 -0.60 2.17; Nb -0.87 2.93 1.27; Ni 2.47 -1.12 -2.12; Nb -2.23 -1.55 2.15"}, "host_atoms_displaced_over_1_Å_at_the_start": {"Nb": 1, "Ni": 1}, "rise_in_the_cell's_pressure_on_insertion_GPa": 3.89, "estimated_change_at_a_relaxed_volume_eV": {"solution_energy": -0.3, "barrier": 0.0}, "at_the_top": {"neighbours": {"Nb": {"count": 9, "shortest_Å": 2.55, "mean_Å": 3.16}, "Ni": {"count": 6, "shortest_Å": 2.47, "mean_Å": 2.79}}, "charge_e": 0.96, "volume_Å³": 14.3, "moment_μB": 0.0}, "moving_most_across_the_top": "the guest", "at_the_end": {"neighbours": {"Nb": {"count": 9, "shortest_Å": 2.72, "mean_Å": 3.1}, "Ni": {"count": 5, "shortest_Å": 2.46, "mean_Å": 2.62}}, "charge_e": 1.13, "volume_Å³": 13.8, "moment_μB": 0.0}, "jump_Å": 2.38, "neighbours_left_behind": 6, "other_atoms_that_moved_over_1_Å": ["Nb 2.4", "Ni 2.2", "Nb 1.6", "Ni 1.5"], "band": [[0.0, 0.0], [0.1, 0.43], [0.1, 0.62], [0.3, 1.03], [0.5, 1.19], [1.0, 1.56], [1.4, 1.22], [2.1, 0.54], [2.3, 0.61], [2.4, 0.46], [2.4, 0.26]], "other_bands'_tops_eV": ["1.76", "2.30", "2.32 (unfinished)"], "moved_with_spin": false, "rise_in_the_cell's_pressure_from_start_to_top_GPa": -0.01}}, {"cell": 1, "took_the_site_of_a_host_atom": "Ni", "solution_energy_eV": {"r²SCAN": 0.15, "PBEsol": 0.13, "RPBE": 0.09}, "end_over_start_eV": {"r²SCAN": 0.84, "PBEsol": 0.82, "RPBE": 0.75}, "log10_of_the_hop's_rate_per_s": {"100 °C": {"r²SCAN": -8.9, "PBEsol": -10.2, "RPBE": -7.7, "spread": 2.5}, "400 °C": {"r²SCAN": 1.1, "PBEsol": 0.4, "RPBE": 1.7, "spread": 1.3}}, "in_r²SCAN": {"start's_distance_from_the_void_Å": 1.3, "at_the_start": {"neighbours": {"Nb": {"count": 6, "shortest_Å": 2.72, "mean_Å": 3.12}, "Ni": {"count": 7, "shortest_Å": 2.48, "mean_Å": 2.66}}, "charge_e": 1.33, "volume_Å³": 13.6, "moment_μB": 0.0, "atoms_near": "Ni -2.47 -0.13 0.12; Ni 2.50 -0.40 0.20; Ni 0.09 2.50 0.45; Ni 0.77 -0.23 -2.47; Ni -1.03 -2.36 -0.53; Nb 0.77 -1.98 1.69; Ni 1.46 0.55 2.28; Nb -1.03 1.69 -1.97; Ni -1.64 -0.71 -2.49; Nb -1.46 1.73 2.16; Nb 1.69 -2.36 -1.28; Nb 1.88 2.06 -1.88; Ni -2.48 2.43 0.06; Ni -0.38 -0.22 3.53; Nb 2.46 2.40 0.92"}, "host_atoms_displaced_over_1_Å_at_the_start": {"Ni": 2}, "rise_in_the_cell's_pressure_on_insertion_GPa": 3.39, "estimated_change_at_a_relaxed_volume_eV": {"solution_energy": -0.23, "barrier": -0.09}, "at_the_top": {"neighbours": {"Nb": {"count": 7, "shortest_Å": 2.62, "mean_Å": 3.08}, "Ni": {"count": 7, "shortest_Å": 2.46, "mean_Å": 2.77}}, "charge_e": 1.23, "volume_Å³": 14.1, "moment_μB": 0.0}, "moving_most_across_the_top": "Ni, 2.6 Å from the guest", "at_the_end": {"neighbours": {"Nb": {"count": 8, "shortest_Å": 2.67, "mean_Å": 2.97}, "Ni": {"count": 5, "shortest_Å": 2.49, "mean_Å": 2.63}}, "charge_e": 0.97, "volume_Å³": 14.3, "moment_μB": 0.0}, "jump_Å": 2.26, "neighbours_left_behind": 5, "other_atoms_that_moved_over_1_Å": ["Ni 2.6", "Ni 1.6", "Nb 1.4"], "band": [[0.0, 0.0], [0.1, 0.42], [0.3, 1.31], [0.7, 1.58], [1.1, 1.47], [1.8, 1.17], [2.1, 1.07], [2.1, 0.84], [2.3, 0.65]], "other_bands'_tops_eV": ["0.64 (to no well)", "1.57 (unfinished)", "1.82 (unfinished)", "2.09 (unfinished)", "2.53 (unfinished)", "3.54 (unfinished)"], "moved_with_spin": false, "rise_in_the_cell's_pressure_from_start_to_top_GPa": 0.64}}, {"cell": 2, "took_the_site_of_a_host_atom": "Nb", "solution_energy_eV": {"r²SCAN": 1.3, "PBEsol": 1.26, "RPBE": 1.11}, "barrier_eV": {"r²SCAN": 1.72, "PBEsol": 1.94, "RPBE": 1.82}, "top_over_the_element_eV": {"r²SCAN": 3.02, "PBEsol": 3.2, "RPBE": 2.93}, "end_over_start_eV": {"r²SCAN": 1.42, "PBEsol": 1.69, "RPBE": 1.61}, "log10_of_the_hop's_rate_per_s": {"100 °C": {"r²SCAN": -10.3, "PBEsol": -13.3, "RPBE": -11.6, "spread": 3.0}, "400 °C": {"r²SCAN": 0.3, "PBEsol": -1.4, "RPBE": -0.5, "spread": 1.7}}, "in_r²SCAN": {"start's_distance_from_the_void_Å": 1.5, "at_the_start": {"neighbours": {"Nb": {"count": 6, "shortest_Å": 2.8, "mean_Å": 2.9}, "Ni": {"count": 8, "shortest_Å": 2.6, "mean_Å": 2.84}}, "charge_e": 1.18, "volume_Å³": 13.8, "moment_μB": 0.0}, "host_atoms_displaced_over_1_Å_at_the_start": {"Nb": 1, "Ni": 2}, "rise_in_the_cell's_pressure_on_insertion_GPa": 3.51, "estimated_change_at_a_relaxed_volume_eV": {"solution_energy": -0.25, "barrier": -0.22}, "at_the_top": {"neighbours": {"Nb": {"count": 7, "shortest_Å": 2.74, "mean_Å": 3.14}, "Ni": {"count": 6, "shortest_Å": 2.48, "mean_Å": 2.64}}, "charge_e": 1.1, "volume_Å³": 14.6, "moment_μB": 0.0, "atoms_near": "Ni -0.10 2.47 -0.23; Ni -1.11 -0.53 2.24; Ni -1.59 -1.85 -0.76; Ni 1.33 0.18 2.22; Nb -1.83 0.94 -1.81; Ni -2.27 1.44 0.68; Nb 2.74 -0.41 -0.07; Nb 0.63 -2.39 1.34; Ni -0.40 1.94 2.07; Nb 1.34 1.30 -2.35; Nb 2.53 2.28 0.30; Nb 0.24 -2.93 -1.98; Ni -1.27 -1.19 -3.12; Ni -1.89 -2.67 1.46"}, "moving_most_across_the_top": "Ni, 2.6 Å from the guest", "at_the_end": {"neighbours": {"Nb": {"count": 7, "shortest_Å": 2.8, "mean_Å": 3.11}, "Ni": {"count": 7, "shortest_Å": 2.46, "mean_Å": 2.71}}, "charge_e": 1.21, "volume_Å³": 13.9, "moment_μB": 0.0}, "jump_Å": 1.92, "neighbours_left_behind": 5, "other_atoms_that_moved_over_1_Å": ["Ni 1.8", "Ni 1.2"], "band": [[0.0, 0.0], [0.1, 0.13], [0.2, 0.27], [0.4, 0.65], [0.8, 1.13], [1.1, 1.3], [1.3, 1.44], [1.6], [1.8, 1.46], [1.9, 1.35], [1.9, 1.24]], "other_bands'_tops_eV": ["1.90 (unfinished)", "3.64 (unfinished)"], "moved_with_spin": false, "rise_in_the_cell's_pressure_from_start_to_top_GPa": 1.29}}, {"cell": 2, "took_the_site_of_a_host_atom": "Ni", "solution_energy_eV": {"r²SCAN": 1.33, "PBEsol": 1.31, "RPBE": 1.13}, "barrier_eV": {"r²SCAN": 1.57, "PBEsol": 1.64, "RPBE": 1.45}, "top_over_the_element_eV": {"r²SCAN": 2.9, "PBEsol": 2.96, "RPBE": 2.59}, "end_over_start_eV": {"r²SCAN": 1.35, "PBEsol": 1.39, "RPBE": 1.17}, "log10_of_the_hop's_rate_per_s": {"100 °C": {"r²SCAN": -8.4, "PBEsol": -9.3, "RPBE": -6.7, "spread": 2.6}, "400 °C": {"r²SCAN": 1.4, "PBEsol": 0.8, "RPBE": 2.3, "spread": 1.5}}, "in_r²SCAN": {"start's_distance_from_the_void_Å": 2.5, "at_the_start": {"neighbours": {"Nb": {"count": 6, "shortest_Å": 2.78, "mean_Å": 3.08}, "Ni": {"count": 9, "shortest_Å": 2.56, "mean_Å": 2.73}}, "charge_e": 1.39, "volume_Å³": 13.3, "moment_μB": 0.0, "atoms_near": "Ni 2.04 -1.01 1.18; Ni -1.65 -1.80 0.79; Ni -0.41 -1.98 -1.59; Ni 1.14 -0.35 -2.43; Ni 1.33 1.29 1.99; Ni 0.35 1.90 -1.97; Ni -0.03 2.75 0.41; Nb 2.43 1.27 -0.46; Ni -1.22 0.30 -2.63; Nb -2.42 0.44 1.59; Nb -2.13 1.90 -0.83; Ni 0.41 -2.95 0.62; Nb 0.01 -1.52 2.74; Nb -2.74 -0.90 -1.31; Nb 2.23 -2.42 -1.07"}, "host_atoms_displaced_over_1_Å_at_the_start": {"Nb": 4, "Ni": 9}, "rise_in_the_cell's_pressure_on_insertion_GPa": 3.78, "estimated_change_at_a_relaxed_volume_eV": {"solution_energy": -0.29, "barrier": -0.14}, "at_the_top": {"neighbours": {"Nb": {"count": 6, "shortest_Å": 2.77, "mean_Å": 3.34}, "Ni": {"count": 9, "shortest_Å": 2.39, "mean_Å": 2.75}}, "volume_Å³": 14.0, "moment_μB": 0.0, "atoms_near": "Ni 1.03 2.10 0.49; Ni 1.24 1.18 -1.81; Ni -0.42 -0.73 -2.47; Ni 2.02 -1.68 0.58; Ni 1.66 0.35 2.12; Nb -1.64 -0.75 2.10; Ni -0.63 -2.63 1.00; Nb -1.96 -1.93 -1.10; Ni 0.47 -2.72 -1.13; Ni 1.97 -1.09 -1.96; Ni -0.56 1.74 2.40; Nb 3.17 0.39 -0.13; Ni -3.45 -0.37 0.07; Nb -0.93 1.74 -2.92"}, "moving_most_across_the_top": "the guest", "at_the_end": {"neighbours": {"Nb": {"count": 6, "shortest_Å": 2.8, "mean_Å": 3.04}, "Ni": {"count": 8, "shortest_Å": 2.45, "mean_Å": 2.82}}, "charge_e": 1.35, "volume_Å³": 14.3, "moment_μB": 0.0}, "jump_Å": 2.43, "neighbours_left_behind": 8, "other_atoms_that_moved_over_1_Å": ["Nb 2.7", "Ni 1.4", "Ni 1.2", "Ni 1.1"], "band": [[0.0, 0.0], [0.1, 0.11], [0.3, 0.44], [0.5, 0.74], [0.6, 1.06], [0.7, 1.45], [0.8, 1.52], [1.3, 1.57], [1.5, 1.55], [2.2, 1.41], [2.4, 1.37]], "other_bands'_tops_eV": ["2.17 (unfinished)", "2.35 (unfinished)"], "moved_with_spin": false, "rise_in_the_cell's_pressure_from_start_to_top_GPa": 0.82}}, {"cell": 3, "took_the_site_of_a_host_atom": "Nb", "solution_energy_eV": {"r²SCAN": -0.99, "PBEsol": -1.05, "RPBE": -1.02}, "barrier_eV": {"r²SCAN": 2.29, "PBEsol": 2.26, "RPBE": 2.03}, "top_over_the_element_eV": {"r²SCAN": 1.3, "PBEsol": 1.22, "RPBE": 1.02}, "end_over_start_eV": {"r²SCAN": 0.17, "PBEsol": 0.18, "RPBE": 0.17}, "log10_of_the_hop's_rate_per_s": {"100 °C": {"r²SCAN": -18.1, "PBEsol": -17.7, "RPBE": -14.5, "spread": 3.6}, "400 °C": {"r²SCAN": -4.0, "PBEsol": -3.8, "RPBE": -2.1, "spread": 1.9}}, "in_r²SCAN": {"start's_distance_from_the_void_Å": 2.1, "at_the_start": {"neighbours": {"Nb": {"count": 7, "shortest_Å": 2.91, "mean_Å": 3.29}, "Ni": {"count": 10, "shortest_Å": 2.51, "mean_Å": 2.84}}, "charge_e": 1.56, "volume_Å³": 13.6, "moment_μB": 0.0, "atoms_near": "Ni 2.16 0.68 1.08; Ni -1.69 1.44 1.21; Ni -1.23 -1.92 -1.10; Ni -1.39 -1.92 1.38; Ni 1.33 -1.36 2.10; Ni 1.69 2.16 -0.82; Nb 2.18 0.08 -1.93; Ni 1.08 -2.19 -1.65; Ni -0.65 2.95 -0.23; Ni -0.15 -0.52 -3.00; Nb -0.46 1.87 -2.40; Nb -0.73 -0.08 3.04; Nb -3.27 -0.52 -0.17; Ni -2.61 1.78 -1.13; Nb 0.35 -3.41 0.51; Nb 3.06 -1.65 0.30"}, "host_atoms_displaced_over_1_Å_at_the_start": {"Nb": 1, "Ni": 2}, "rise_in_the_cell's_pressure_on_insertion_GPa": 3.07, "estimated_change_at_a_relaxed_volume_eV": {"solution_energy": -0.19, "barrier": -0.11}, "at_the_top": {"neighbours": {"Nb": {"count": 5, "shortest_Å": 2.82, "mean_Å": 3.33}, "Ni": {"count": 8, "shortest_Å": 2.34, "mean_Å": 2.71}}, "charge_e": 1.5, "volume_Å³": 14.3, "moment_μB": 0.0, "atoms_near": "Ni -1.39 -0.12 -1.88; Ni 2.48 0.26 0.05; Ni 1.32 -1.77 1.34; Ni -0.92 2.32 -0.87; Ni 1.37 0.72 2.30; Ni -1.46 -2.30 0.62; Nb -0.85 -0.67 2.60; Ni 1.52 1.79 -1.67; Nb 1.22 2.85 0.42; Ni -1.17 -2.36 -1.83; Nb 1.86 -0.35 -2.65; Ni -3.18 -0.68 1.37"}, "moving_most_across_the_top": "the guest", "at_the_end": {"neighbours": {"Nb": {"count": 6, "shortest_Å": 2.82, "mean_Å": 3.27}, "Ni": {"count": 10, "shortest_Å": 2.43, "mean_Å": 2.87}}, "charge_e": 1.53, "volume_Å³": 14.2, "moment_μB": 0.0}, "jump_Å": 1.82, "neighbours_left_behind": 6, "other_atoms_that_moved_over_1_Å": ["Ni 3.3"], "band": [[0.0, 0.0], [0.3, 0.42], [0.6, 1.22], [0.6, 1.7], [0.6, 1.86], [0.9, 2.22], [1.3, 2.02], [1.9, 1.54], [2.2, 0.99], [2.0, 0.51], [1.8, 0.16]], "other_bands'_tops_eV": ["2.98 (unfinished)", "3.25 (unfinished)"], "moved_with_spin": false, "rise_in_the_cell's_pressure_from_start_to_top_GPa": 0.77}}, {"cell": 3, "took_the_site_of_a_host_atom": "Ni", "solution_energy_eV": {"r²SCAN": 0.45, "PBEsol": 0.38, "RPBE": 0.35}, "barrier_eV": {"r²SCAN": 2.0, "PBEsol": 2.11, "RPBE": 1.94}, "top_over_the_element_eV": {"r²SCAN": 2.45, "PBEsol": 2.5, "RPBE": 2.29}, "end_over_start_eV": {"r²SCAN": -0.05, "PBEsol": -0.04, "RPBE": -0.02}, "log10_of_the_hop's_rate_per_s": {"100 °C": {"r²SCAN": -14.1, "PBEsol": -15.7, "RPBE": -13.3, "spread": 2.4}, "400 °C": {"r²SCAN": -1.8, "PBEsol": -2.7, "RPBE": -1.3, "spread": 1.4}}, "in_r²SCAN": {"start's_distance_from_the_void_Å": 2.6, "at_the_start": {"neighbours": {"Nb": {"count": 6, "shortest_Å": 2.76, "mean_Å": 3.18}, "Ni": {"count": 9, "shortest_Å": 2.39, "mean_Å": 2.69}}, "charge_e": 1.39, "volume_Å³": 13.1, "moment_μB": 0.0}, "host_atoms_displaced_over_1_Å_at_the_start": {"Nb": 1, "Ni": 2}, "rise_in_the_cell's_pressure_on_insertion_GPa": 3.22, "estimated_change_at_a_relaxed_volume_eV": {"solution_energy": -0.21, "barrier": -0.13}, "at_the_top": {"neighbours": {"Nb": {"count": 6, "shortest_Å": 2.79, "mean_Å": 3.06}, "Ni": {"count": 7, "shortest_Å": 2.42, "mean_Å": 2.61}}, "charge_e": 1.3, "volume_Å³": 13.4, "moment_μB": 0.0}, "moving_most_across_the_top": "Ni, 2.6 Å from the guest", "at_the_end": {"neighbours": {"Nb": {"count": 6, "shortest_Å": 2.81, "mean_Å": 3.04}, "Ni": {"count": 8, "shortest_Å": 2.4, "mean_Å": 2.76}}, "charge_e": 1.32, "volume_Å³": 13.7, "moment_μB": 0.0}, "jump_Å": 2.1, "neighbours_left_behind": 7, "other_atoms_that_moved_over_1_Å": ["Ni 3.4", "Ni 2.6"], "band": [[0.0, 0.0], [0.1, 0.77], [0.9, 1.63], [2.1, 1.81], [2.3, 1.49], [2.3, 1.45], [2.3, 1.74], [2.3, 1.63], [2.2, 0.94], [2.1, 0.13], [2.1, -0.01]], "other_bands'_tops_eV": ["2.11", "2.52 (unfinished)", "2.69 (unfinished)"], "proposed_paths_that_gave_no_band": 1, "moved_with_spin": false, "rise_in_the_cell's_pressure_from_start_to_top_GPa": 0.85}}], "run_times": ["a search for paths on the learned potential PET-MAD-S 1.6 (101 atoms): 4,479 s on 16 vCPUs (Intel Xeon).", "r²SCAN relaxations and elastic bands in our DFT code, for a guest in a void, 12 runs (101 atoms): 24 to 113 s each on one H100.", "searches for saddles and their ends with a learned potential, and not DFT, 7 runs (101 atoms): 6 to 63 s each on one shared H100.", "searches for lower electronic states, and single points in r²SCAN, PBEsol and RPBE, in our DFT code, 6 runs (101 atoms): 114 to 130 s each on one H100.", "a search for paths on the learned potential PET-MAD-S 1.6 (101 atoms): 1,557 s on 4 vCPUs (AMD EPYC).", "r²SCAN relaxation of an element's crystal in our DFT code (2 atoms): 15 s on 8 vCPUs (AMD EPYC).", "PBEsol relaxation of an element's crystal in our DFT code (2 atoms): 10 s on 8 vCPUs (AMD EPYC).", "RPBE relaxation of an element's crystal in our DFT code (2 atoms): 11 s on 8 vCPUs (AMD EPYC).", "searches for lower electronic states, and single points in r²SCAN, PBEsol and RPBE, in our DFT code, 3 runs (100 atoms): 40 to 52 s each on one H200."]}